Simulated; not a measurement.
{"material": "amorphous Si₄₆N₃₇H₁₇ at 2.351 g/cm³", "family": "covalent amorphous films", "design": {"base": "Si", "second": "H", "second_percent": 17, "third": "N", "third_percent": 37, "fourth": null, "fourth_percent": 0, "packing": 88}, "nominal_atomic_percent": {"H": 17.0, "N": 37.0, "Si": 46.0}, "method": "One cell of this glass, which learned potentials quenched from the melt and DFT then relaxed. One cell's values scatter about the glass's. Springs hindered gas molecules from forming while it was hot, and where there is Si they also hinder any O from bonding to C or H. The density is an input. So fast a quench leaves far more dangling bonds than a real film has, and the composition may really crystallise or unmix. VASP then calculated the cells in r²SCAN+rVV10 at one k-point, without spin. A cell counts as relaxed if no force is over 0.15 eV/Å. A learned potential proposes how the ions follow a strain or a field, and directions in which it slides are pinned. That can leave one cell's modulus a fifth too high. The moduli are Voigt's averages, an upper bound. Neighbours are counted within 0.4 Å of the sum of their covalent radii but not across four-membered rings, and their means are over the atoms other than hydrogen. The mean bond length averages each kind of bond's median, and leaves out bonds to hydrogen. The formation energy is from the elements' crystals and molecules, whose runs had their own cutoff and k-meshes, with no correction. The electrons' responses are plain r²SCAN's. The spectrum is of independent electrons on a finer mesh, with the empty bands raised by HSE06's shift. The index is at 633 nm, from ε∞ in a finite field, with that spectrum's dispersion. A defect's absorption can pull a cell's index below √ε∞.", "check_against_measurements": {"summary": "Against measurements on deposited films, at their measured densities, this method's mean error, and its root-mean-square error in a change, were: Young's modulus 15% high and 31% (9 cases, and 4 with no value); index 31% high and 76% (10 cases, and 7 with no value); dielectric constant κ 4% low and 23% (13 cases, and 1 with no value). Over amorphous materials of all sorts, they were 1% high and 2% for 50 bond lengths, and 1% high and 13% for 53 coordination numbers. The index did no better than predicting no change. No formation energy or thermal conductivity was compared.", "properties": {"Young's modulus": {"bar": "missed, with an error in a change of 31%, against a bar of 22% and 143% for predicting no change", "least_change_taken_as_resolved": "37%"}, "dielectric constant κ": {"bar": "missed, with an error in a change of 23%, against a bar of 15% and 40% for predicting no change", "least_change_taken_as_resolved": "27%"}, "mean bond length": {"bar": "missed, with an error in a change of 2.7% among films, against a bar of 2% and 22% for predicting no change", "least_change_taken_as_resolved": "4%"}, "mean coordination number": {"bar": "missed, with an error in a change of 13% (15% among films), against a bar of 10% and 69% for predicting no change", "least_change_taken_as_resolved": "17%"}}, "failed": {"refractive index": "an error in a change of 76%, against a bar of 3.5% and 18% for predicting no change"}}, "atoms_in_the_cell": {"H": 19, "N": 41, "Si": 51}, "density_g_per_cm3": 2.351, "youngs_modulus_gpa": 124.314, "mean_coordination": 3.424, "mean_bond_length_angstrom": 1.855, "formation_energy_ev_per_atom": -0.602, "pressure_gpa": -3.25, "static_dielectric_constant": 9.37, "refractive_index": 2.478, "bulk_modulus_gpa": 72.774, "shear_modulus_gpa": 51.145, "electronic_dielectric_constant": 5.711, "hse06_gap_between_levels_at_gamma_ev": 1.276, "failures": [], "structure_from_the_learned_potential": {"cubic_cell_side_angstrom": 11.268, "positions_angstrom": {"H": [[2.011, 4.593, 9.59], [2.393, 7.928, 9.255], [8.62, 1.64, 10.844], [5.874, 7.172, 5.183], [10.804, 6.909, 2.961], [10.621, 0.82, 9.911], [8.896, 10.336, 7.893], [5.864, 8.917, 3.997], [0.255, 6.638, 0.589], [2.809, 4.846, 3.248], [3.37, 7.847, 0.015], [10.531, 3.692, 3.564], [6.512, 4.339, 0.776], [3.576, 8.341, 4.961], [3.858, 5.931, 4.981], [10.217, 9.959, 6.102], [6.87, 10.877, 7.899], [8.058, 7.965, 3.691], [8.683, 1.862, 4.592]], "N": [[10.85, 5.593, 7.421], [6.534, 2.025, 8.657], [6.136, 4.698, 4.741], [9.88, 9.686, 3.714], [0.93, 1.878, 2.264], [10.001, 7.517, 5.433], [5.368, 0.196, 1.865], [3.935, 5.948, 8.486], [5.141, 10.795, 5.604], [8.939, 7.588, 8.016], [0.11, 0.335, 7.55], [1.036, 8.527, 4.421], [3.408, 9.361, 2.131], [0.76, 0.208, 4.764], [6.223, 4.641, 9.563], [3.942, 3.04, 8.734], [0.062, 3.098, 8.927], [2.372, 1.534, 6.845], [7.742, 9.263, 5.829], [10.365, 3.202, 6.178], [4.174, 2.7, 5.375], [1.507, 2.92, 4.657], [2.461, 10.06, 6.487], [3.25, 0.719, 3.623], [7.309, 2.043, 1.824], [1.937, 1.059, 9.446], [2.028, 7.229, 6.771], [6.005, 1.664, 4.185], [2.189, 4.384, 6.953], [4.447, 8.644, 7.711], [0.615, 5.543, 4.935], [0.845, 10.345, 2.285], [8.706, 3.958, 8.421], [8.162, 5.685, 5.942], [4.859, 3.421, 2.522], [9.721, 0.551, 1.692], [4.387, 0.236, 8.162], [7.512, 10.827, 3.484], [5.974, 11.017, 10.399], [3.357, 0.264, 0.514], [5.276, 2.349, 11.138]], "Si": [[1.748, 8.812, 1.906], [6.008, 0.388, 8.777], [0.285, 10.043, 3.879], [4.372, 8.39, 0.98], [3.547, 4.505, 2.012], [10.635, 5.884, 10.919], [6.713, 4.864, 6.508], [3.706, 11.064, 2.187], [5.688, 5.886, 8.432], [3.2, 1.46, 8.353], [5.023, 0.663, 0.238], [5.161, 6.203, 4.319], [0.243, 0.474, 1.429], [0.042, 3.843, 4.785], [7.857, 8.843, 7.523], [10.332, 3.955, 7.765], [5.497, 3.066, 9.574], [7.63, 6.292, 1.839], [3.062, 4.481, 8.43], [8.881, 7.061, 9.791], [7.546, 2.918, 7.512], [8.829, 1.969, 1.011], [5.909, 8.233, 8.677], [1.144, 5.741, 6.569], [3.163, 7.477, 8.091], [6.611, 0.847, 2.832], [1.397, 0.177, 6.395], [1.966, 1.006, 11.152], [7.992, 4.823, 9.808], [4.534, 1.015, 4.828], [8.115, 8.414, 0.583], [5.165, 6.403, 1.943], [5.311, 3.234, 4.176], [9.861, 11.159, 6.882], [6.519, 9.981, 4.766], [4.133, 10.223, 6.994], [8.9, 10.386, 2.447], [8.031, 5.011, 4.242], [2.586, 2.997, 5.956], [8.925, 8.621, 4.688], [6.009, 3.077, 1.261], [6.098, 9.274, 10.835], [9.08, 1.961, 6.008], [9.486, 6.522, 6.748], [8.967, 4.528, 0.68], [1.613, 1.436, 3.768], [2.276, 8.536, 5.628], [11.265, 7.061, 4.344], [0.31, 1.348, 8.928], [0.552, 4.006, 10.368], [1.758, 2.995, 1.008]]}}, "structure_relaxed_by_dft": {"cubic_cell_side_angstrom": 11.268, "positions_angstrom": {"H": [[1.98, 4.713, 9.583], [2.391, 7.931, 9.266], [8.447, 1.626, 10.765], [5.813, 7.21, 5.156], [10.835, 6.861, 2.934], [10.681, 0.574, 9.901], [8.992, 10.581, 8.01], [5.881, 8.918, 3.958], [0.376, 6.45, 0.41], [2.863, 4.805, 3.266], [3.399, 7.881, 11.228], [10.522, 3.654, 3.589], [6.504, 4.402, 0.771], [3.59, 8.303, 4.932], [3.834, 5.891, 5.024], [10.168, 9.971, 6.088], [6.916, 10.846, 7.925], [8.031, 8.016, 3.708], [8.716, 1.945, 4.614]], "N": [[10.871, 5.577, 7.443], [6.534, 2.047, 8.644], [6.156, 4.732, 4.74], [9.899, 9.679, 3.688], [0.965, 1.828, 2.269], [10.023, 7.491, 5.409], [5.419, 0.239, 1.865], [3.927, 5.941, 8.444], [5.181, 10.801, 5.59], [8.96, 7.611, 8.0], [0.144, 0.297, 7.502], [1.039, 8.513, 4.424], [3.406, 9.416, 2.085], [0.802, 0.182, 4.74], [6.195, 4.672, 9.556], [3.925, 3.037, 8.755], [11.185, 2.936, 9.012], [2.416, 1.518, 6.83], [7.751, 9.261, 5.824], [10.39, 3.213, 6.226], [4.207, 2.715, 5.367], [1.524, 2.894, 4.675], [2.497, 10.049, 6.456], [3.292, 0.73, 3.626], [7.412, 2.081, 1.811], [1.96, 1.019, 9.453], [2.034, 7.229, 6.767], [6.054, 1.685, 4.183], [2.193, 4.36, 6.973], [4.45, 8.648, 7.716], [0.632, 5.523, 4.951], [0.819, 10.313, 2.25], [8.689, 4.015, 8.452], [8.17, 5.716, 5.948], [4.912, 3.437, 2.515], [9.732, 0.534, 1.617], [4.419, 0.239, 8.14], [7.539, 10.831, 3.451], [5.965, 11.041, 10.392], [3.391, 0.368, 0.538], [5.339, 2.382, 11.139]], "Si": [[1.758, 8.867, 1.804], [6.035, 0.398, 8.768], [0.303, 10.026, 3.861], [4.361, 8.415, 0.976], [3.541, 4.461, 1.984], [10.566, 5.713, 10.962], [6.738, 4.88, 6.496], [3.753, 11.115, 2.176], [5.657, 5.878, 8.403], [3.211, 1.453, 8.357], [5.061, 0.716, 0.246], [5.11, 6.207, 4.322], [0.24, 0.471, 1.405], [0.06, 3.817, 4.803], [7.757, 8.674, 7.435], [10.353, 3.933, 7.845], [5.483, 3.092, 9.574], [7.484, 6.44, 1.862], [2.983, 4.482, 8.522], [8.921, 7.062, 9.816], [7.568, 2.956, 7.553], [8.945, 2.039, 0.842], [5.881, 8.23, 8.71], [1.158, 5.721, 6.587], [3.157, 7.472, 8.092], [6.688, 0.902, 2.811], [1.432, 0.169, 6.371], [1.985, 1.086, 11.172], [7.961, 4.883, 9.848], [4.579, 1.035, 4.822], [8.103, 8.487, 0.608], [5.074, 6.417, 1.961], [5.349, 3.253, 4.172], [9.86, 11.158, 6.899], [6.542, 9.989, 4.716], [4.159, 10.224, 6.976], [8.929, 10.391, 2.403], [8.056, 5.13, 4.196], [2.618, 3.0, 5.965], [8.962, 8.616, 4.676], [6.092, 3.105, 1.262], [6.107, 9.319, 10.854], [9.12, 1.99, 6.035], [9.523, 6.505, 6.744], [8.782, 4.683, 0.811], [1.649, 1.423, 3.766], [2.292, 8.52, 5.609], [0.025, 7.029, 4.325], [0.316, 1.235, 8.933], [10.968, 3.394, 10.797], [1.587, 3.063, 1.028]]}}, "run_times": ["melt and quenches on learned NEPs in LAMMPS, and an anneal on PET-MAD-S 1.6, 6 runs (111 to 115 atoms): 5,783 to 6,408 s each on 4 vCPUs (AMD EPYC).", "r²SCAN+rVV10 relaxation in VASP, 6 runs (111 to 115 atoms): 316 to 1,065 s each on 16 vCPUs (AMD EPYC, Intel Xeon).", "r²SCAN response to a field in VASP, 4 runs (111 to 115 atoms): 685 to 1,385 s each on 16 vCPUs (AMD EPYC, Intel Xeon).", "r²SCAN response to a field in VASP (again, by damped steps, as the Born charges had missed their sum rule), 2 runs (111 to 115 atoms): 4,444 to 5,120 s each on 16 vCPUs (AMD EPYC).", "r²SCAN+rVV10 force constants in VASP, 4 runs (111 to 115 atoms): 518 to 806 s each on 16 vCPUs (AMD EPYC, Intel Xeon).", "r²SCAN+rVV10 elastic constants in VASP, 6 runs (111 to 115 atoms): 725 to 1,222 s each on 16 vCPUs (AMD EPYC, Intel Xeon).", "HSE06 levels in VASP, 4 runs (111 to 115 atoms): 131 to 174 s each on 16 vCPUs (AMD EPYC, Intel Xeon).", "r²SCAN optical spectrum in VASP, 4 runs (111 to 115 atoms): 432 to 523 s each on 16 vCPUs (AMD EPYC, Intel Xeon)."]}